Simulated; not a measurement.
{"formula": "Mg14SiBi", "space_group": "P-6m2", "property": "orbital make-up of the electronic states", "method": {"name": "r²SCAN, with Löwdin's projections of the states", "program": "our DFT code", "known_error": "In our tests on 61 crystals, our DFT code and VASP agreed within 0.05 eV on a centre and 1 point on a share nine times in ten, but another choice of orbitals often changes a share by 10 to 60% of itself, and typically moves a centre by 0.1 eV, or by 0.3 for an early metal's d and 0.7 for a metal's p."}, "notes": ["Our DFT code projects the states on free atoms' orbitals, made orthogonal by Löwdin's method, and our own script averages over energy, so counts and shares are approximate.", "A shell's centre is the mean energy of the middle 80% of its filled states, over all its element's atoms, and its marks are the means around their 10% and 90% points. Its count includes its share of the bonds, so a formally empty shell has one too.", "Energies are from the Fermi level, and states are counted down to −17 eV. A shell may have gaps between its marks, so its centre is a mean and needn't be a level. Weight in a distant band can pull a mark far out, and the centre too.", "Densities of states are of both spins, and are converged to about 5%, except beside narrow peaks and in dips. Those at the Fermi level are averaged over about 0.1 eV, so beside a steep edge they take in its tail.", "These states are calculated without spin–orbit coupling, which would split Bi 6p."], "caution": "Some of these results are doubtful; see the notes after them.", "values": {"filled_shells": {"Si 3p": {"electrons_per_atom": 4.0, "centre_eV": -2.71, "lower_mark_eV": -5.1, "upper_mark_eV": -0.6}, "Bi 6s": {"electrons_per_atom": 1.9, "centre_eV": -11.52, "lower_mark_eV": -11.8, "upper_mark_eV": -6.5}, "Bi 6p": {"electrons_per_atom": 4.6, "centre_eV": -3.44, "lower_mark_eV": -5.6, "upper_mark_eV": -0.9}}, "states_at_the_fermi_level_per_eV_per_atom": 0.37, "mean_states_per_eV_per_atom_in_ranges_from_the_fermi_level": {"−1.5 to 0 eV": 0.37, "−0.3 to 0 eV": 0.36, "0 to 0.3 eV": 0.36, "0 to 1.5 eV": 0.42}, "shares_at_the_fermi_level_percent": {"Si 3p": 10, "Bi 6p": 6, "the rest": 85}, "states_at_the_fermi_level_per_eV_per_atom_of_its_element": {"Si 3p": 0.58, "Bi 6s": 0.008, "Bi 6p": 0.34}}, "structure": {"cell": {"a": 6.301, "c": 10.319}, "sites": [["Mg", "2g", 0, 0, 0.251], ["Mg", "3j", 0.8357, 0.1643, 0], ["Mg", "3k", 0.8327, 0.1673, 0.5], ["Mg", "6n", 0.4998, 0.5002, 0.2383], ["Si", "1c", "1/3", "2/3", 0], ["Bi", "1d", "1/3", "2/3", 0.5]], "relaxed_in": "r²SCAN", "starting_structure": "a calculated one from the Alexandria database"}, "ground_state": {"method": "r²SCAN", "program": "our DFT code", "energy_above_hull_meV_per_atom": 101, "magnetic_order": "none"}, "notes_on_the_results": {"notes": ["Within 1.5 eV of the Fermi level the density of states, per eV and atom and averaged over about 0.1 eV, is highest (0.48) at the upper end of that range. Within 1.5 eV of the Fermi level it is lowest (0.34) at −0.55 eV.", "The rest of the states lies in shells that aren't named, such as most elements' outer s, or in no orbital, as between the atoms. At the Fermi level it is so large that the named shells are a poor description. Most metals' empty p shells aren't projected on, so their neighbours' counts and shares take in part of that weight.", "The remaining notes are on the crystal's structure and ground state.", "Learned potentials relaxed some other structures of this formula and put them higher, and DFT didn't calculate them, so one may still be lower."]}, "run_times": {"this_property": ["Our DFT code, r²SCAN single point with density of states (16 atoms, 196 k-points, 1,008-point k-mesh for the density of states): 49 s on 16 vCPUs (Intel Xeon)."]}}